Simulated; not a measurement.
{"formula": "MnPS4", "space_group": "P-1", "property": "electric field gradients and quadrupole couplings", "method": {"name": "r²SCAN+rVV10", "program": "dft", "known_error": "In our tests on 74 crystals, none a known magnet or with a U, 83 quadrupole couplings lay typically 10% from the measured ones, but small ones can be far off, and in four salts with nearly degenerate d orbitals Fe's Mössbauer splittings were mostly 1.6 to 3 times too large."}, "notes": ["The gradients are for atoms at rest. Vzz is the tensor's principal value of largest size. A coupling is the size of eQVzz/h, for the isotope's tabulated quadrupole moment Q (Stone, IAEA, INDC(NDS)-0833, 2021). A site's number counts its element's sites in the structure's order.", "The gradients are those of the magnetic state, whose order, uneven filling of the orbitals or slight distortion can give a site a gradient or an asymmetry that the structure's symmetry forbids. Where it makes a site's atoms differ, the largest is given. An NQR line leaves out the hyperfine field of that order, which would split it.", "The remaining notes are on the crystal's structure and ground state.", "Without a U, the gap in r²SCAN+rVV10 of a compound with moments on an open d shell can be several times too narrow.", "r²SCAN+rVV10 can choose the wrong magnetic order, or give one to a crystal that really has none."], "caution": "Some of these results are doubtful; see the notes after them.", "structure": {"cell": {"a": 6.412, "b": 6.075, "c": 6.863, "alpha": 90.13, "beta": 109.63, "gamma": 91.06}, "sites": [["Mn", "2i", 0.2479, 0.0144, 0.2405], ["P", "2i", 0.208, 0.8374, 0.7992], ["S", "2i", 0.0897, 0.3182, 0.3389], ["S", "2i", 0.1088, 0.1499, 0.8381], ["S", "2i", 0.3721, 0.7208, 0.0877], ["S", "2i", 0.4008, 0.7969, 0.6147]], "relaxed_in": "r²SCAN+rVV10", "starting_structure": "a calculated one from the Open Quantum Materials Database"}, "values": {"sites": {"Mn": {"Vzz_1e21_V_per_m2": -2.14, "asymmetry": 0.94, "Vzz_axis": "towards a neighbouring S", "isotope": "55Mn", "quadrupole_coupling_size_MHz": 17.1, "highest_NQR_line_MHz": 4.57}, "P": {"Vzz_1e21_V_per_m2": -0.88, "asymmetry": 0.88}, "S1": {"Vzz_1e21_V_per_m2": 15.5, "asymmetry": 0.85, "isotope": "33S", "quadrupole_coupling_size_MHz": 26.1, "highest_NQR_line_MHz": 14.5}, "S2": {"Vzz_1e21_V_per_m2": 14.2, "asymmetry": 0.69, "isotope": "33S", "quadrupole_coupling_size_MHz": 23.9, "highest_NQR_line_MHz": 12.8}, "S3": {"Vzz_1e21_V_per_m2": 16.5, "asymmetry": 0.56, "isotope": "33S", "quadrupole_coupling_size_MHz": 27.7, "highest_NQR_line_MHz": 14.5}, "S4": {"Vzz_1e21_V_per_m2": 16.4, "asymmetry": 0.38, "isotope": "33S", "quadrupole_coupling_size_MHz": 27.6, "highest_NQR_line_MHz": 14.1}}}, "ground_state": {"method": "r²SCAN+rVV10", "program": "dft", "energy_above_hull_meV_per_atom": 11, "magnetic_order": "antiferromagnetic"}, "notes_on_the_results": {"notes": ["By Löwdin's projections, Mn's d orbitals hold 5.36 electrons, and dxy + dx²−y² − (dxz + dyz)/2 − dz² is +0.07, with z along the axis of Vzz. These counts move charge from anions to cations, so they compare only between sites with like neighbours, and to about 0.03 electron. A positive imbalance makes Vzz more positive, but uneven p orbitals, which aren't counted, often outweigh it.", "Where the asymmetry is near 1, Vzz's sign and axis say little.", "The remaining notes are on the crystal's structure and ground state.", "The crystal's relaxation moved far from the starting structure."]}, "run_times": {"this_property": ["r²SCAN+rVV10 single point with electric field gradients (24 atoms, 80 k-points, spin-polarised): 36 s on 16 vCPUs (AMD EPYC).", "r²SCAN+rVV10 single point (24 atoms, 80 k-points, spin-polarised): 50 s on 16 vCPUs (AMD EPYC).", "Together these used 23 vCPU-minutes."]}}